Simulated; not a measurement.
{"formula": "C14H13BrCl2N2O2PtS", "space_group": "P-1", "property": "relaxed structure and formation energy", "method": {"name": "r²SCAN+rVV10", "program": "dft", "known_error": "On molecular and organic crystals with hydrogen in our tests, none with a Hubbard U, it put 14 formation energies 0.1 eV per atom below their measured enthalpies, and made volumes 5% too small, on average. Its competing phases and elements may have used any of our builds. Put on one zero, their energies agreed within 0.13 meV per atom in nine of ten, but about one magnetic run in fifty ended in another state."}, "notes": ["The values with spin–orbit coupling rest on a further run, with no atom moved. All the others leave it out.", "The hull is built from a list of measured and predicted phases of these elements, in the same method. Most of those were relaxed by a learned potential and then loosely by DFT, which in a few left the potential's cell as it was.", "In our tests the cohesive energies of 22 transition metals missed by 0.4 eV per atom on average, and a compound carries its elements' errors in proportion.", "The formation energy leaves out zero-point energy, which matters with so much hydrogen.", "The cohesive energy is relative to free atoms, and not to free molecules.", "An organic compound can lie far above the hull and still keep, since its bonds change only over high barriers.", "The groups are judged by their atoms' distances, and leave out bonds to metals.", "A label such as N1 counts that element's sites, in the structure's order.", "Our list of phases has no other structure of this formula, so none was compared.", "In a crystal of molecules, the gap in r²SCAN+rVV10 was typically 35 to 45% narrower than by G₀W₀ in our tests.", "With spin–orbit coupling a gap in r²SCAN+rVV10 is usually too narrow, so it needn't be nearer the real one than the gap without."], "caution": "Some of these results are doubtful; see the notes after them.", "structure": {"cell": {"a": 8.321, "b": 8.306, "c": 13.653, "alpha": 95.23, "beta": 106.94, "gamma": 106.27}, "sites": [["N", "2i", 0.1538, 0.1337, 0.2614], ["N", "2i", 0.1863, 0.093, 0.8783], ["H", "2i", 0.0586, 0.161, 0.4974], ["H", "2i", 0.1014, 0.7321, 0.5522], ["H", "2i", 0.0888, 0.342, 0.0592], ["H", "2i", 0.0843, 0.4671, 0.306], ["H", "2i", 0.1529, 0.9043, 0.4838], ["H", "2i", 0.1747, 0.5292, 0.4465], ["H", "2i", 0.2415, 0.6732, 0.3633], ["H", "2i", 0.2601, 0.5693, 0.8927], ["H", "2i", 0.2956, 0.7684, 0.7715], ["H", "2i", 0.3798, 0.5478, 0.1796], ["H", "2i", 0.4365, 0.9729, 0.181], ["H", "2i", 0.4737, 0.5258, 0.6528], ["H", "2i", 0.503, 0.3852, 0.9359], ["Pt", "2i", 0.1167, 0.2199, 0.7576], ["C", "2i", 0.0484, 0.7972, 0.4908], ["C", "2i", 0.0787, 0.1705, 0.1687], ["C", "2i", 0.0911, 0.9505, 0.896], ["C", "2i", 0.1346, 0.5715, 0.3725], ["C", "2i", 0.1551, 0.3169, 0.1343], ["C", "2i", 0.3083, 0.2403, 0.3196], ["C", "2i", 0.317, 0.4291, 0.2003], ["C", "2i", 0.3252, 0.0432, 0.0338], ["C", "2i", 0.3396, 0.1558, 0.9649], ["C", "2i", 0.3798, 0.6789, 0.915], ["C", "2i", 0.3984, 0.3914, 0.2952], ["C", "2i", 0.3989, 0.7931, 0.8463], ["C", "2i", 0.4517, 0.0632, 0.1293], ["C", "2i", 0.49, 0.2978, 0.9892], ["O", "2i", 0.1673, 0.9142, 0.9888], ["O", "2i", 0.1859, 0.4979, 0.6172], ["S", "2i", 0.0456, 0.3534, 0.6283], ["Br", "2i", 0.4142, 0.1816, 0.4495], ["Cl", "2i", 0.064, 0.702, 0.16], ["Cl", "2i", 0.3167, 0.1459, 0.6899]], "relaxed_in": "r²SCAN+rVV10", "before_relaxation": {"source": "a measured one from the Crystallography Open Database", "space_group": "P-1", "cell": {"a": 8.43, "b": 8.444, "c": 13.768, "alpha": 94.29, "beta": 107.43, "gamma": 107.06}, "sites": [["N", "2i", 0.1512, 0.1346, 0.2625], ["N", "2i", 0.1843, 0.0912, 0.878], ["H", "2i", 0.0537, 0.1745, 0.4982], ["H", "2i", 0.095, 0.7417, 0.5448], ["H", "2i", 0.1024, 0.3388, 0.0703], ["H", "2i", 0.1077, 0.4996, 0.3154], ["H", "2i", 0.1312, 0.8945, 0.4833], ["H", "2i", 0.1769, 0.5426, 0.4391], ["H", "2i", 0.2372, 0.6842, 0.3743], ["H", "2i", 0.2837, 0.5864, 0.8946], ["H", "2i", 0.3143, 0.7782, 0.782], ["H", "2i", 0.3727, 0.5274, 0.1829], ["H", "2i", 0.4342, 0.9797, 0.1723], ["H", "2i", 0.4917, 0.5388, 0.6576], ["H", "2i", 0.4991, 0.3718, 0.9446], ["Pt", "2i", 0.1161, 0.2159, 0.7583], ["C", "2i", 0.0416, 0.7938, 0.4882], ["C", "2i", 0.0787, 0.1721, 0.1703], ["C", "2i", 0.0903, 0.9482, 0.8952], ["C", "2i", 0.14, 0.5871, 0.3755], ["C", "2i", 0.1569, 0.3164, 0.1364], ["C", "2i", 0.3049, 0.2392, 0.3209], ["C", "2i", 0.3174, 0.4259, 0.2026], ["C", "2i", 0.3223, 0.0402, 0.0329], ["C", "2i", 0.336, 0.1524, 0.9649], ["C", "2i", 0.3868, 0.6828, 0.9148], ["C", "2i", 0.397, 0.3891, 0.2965], ["C", "2i", 0.4052, 0.7986, 0.8468], ["C", "2i", 0.4477, 0.0591, 0.1275], ["C", "2i", 0.4855, 0.2942, 0.9905], ["O", "2i", 0.1654, 0.9106, 0.9873], ["O", "2i", 0.1803, 0.4979, 0.6212], ["S", "2i", 0.044, 0.3498, 0.6286], ["Br", "2i", 0.4046, 0.1838, 0.4511], ["Cl", "2i", 0.0553, 0.7014, 0.16], ["Cl", "2i", 0.3081, 0.1415, 0.6905]]}}, "values": {"formation_energy_eV_per_atom": -0.17, "energy_above_hull_meV_per_atom": 302, "cohesive_energy_eV_per_atom": 4.81, "band_gap_eV": 2.21, "gap_is_direct": false, "least_direct_gap_eV": 2.25, "density_g_per_cm3": 2.42, "volume_Å3_per_atom": 11.82, "magnetic_order": "none", "formation_energy_with_spin_orbit_eV_per_atom": -0.168, "band_gap_with_spin_orbit_eV": 2.02, "least_direct_gap_with_spin_orbit_eV": 2.06, "covalent_groups_of_non_metals_per_formula_unit": {"C12H7BrN2O": 1, "C2H6OS": 1}, "dimensions_of_bonding": 0, "is_polar": false, "nearest_neighbours_Å": {"H–C": 1.08, "N–C": 1.31, "C–O": 1.34, "O–S": 1.48, "C–Br": 1.91, "N–Pt": 2.06, "Pt–Cl": 2.31}, "neighbours": {"N1": "2 C at 1.31 and 1.34 Å (117° apart)", "N2": "2 C at 1.31 and 1.39 Å (106° apart) and 1 Pt at 2.06 Å", "H1, H2, H3, H4, H5, H6, H7, H8, H9, H10, H11, H12 and H13": "1 C at 1.08 to 1.09 Å", "Pt": "1 N at 2.06 Å, 1 S at 2.19 Å and 2 Cl at 2.31 and 2.32 Å [PtNSCl₂ square, angles 86 to 94°]", "C1 and C4": "3 H at 1.09 Å and 1 S at 1.78 Å", "C2 and C9": "1 N at 1.34 to 1.39 Å and 2 C at 1.39 to 1.45 Å", "C3": "1 N at 1.31 Å, 1 O at 1.34 Å and 1 C at 1.45 Å", "C5, C7, C10, C11, C12, C13 and C14": "1 H at 1.08 to 1.09 Å and 2 C at 1.38 to 1.40 Å (C–C–C 115 to 122°)", "C6": "1 N at 1.31 Å, 1 C at 1.39 Å (N–C–C 126°) and 1 Br at 1.91 Å", "C8": "1 O at 1.37 Å and 2 C at 1.38 and 1.39 Å", "O1": "2 C at 1.34 and 1.37 Å (106° apart)", "O2": "1 S at 1.48 Å", "S": "1 O at 1.48 Å, 2 C at 1.78 Å and 1 Pt at 2.19 Å", "Br": "1 C at 1.91 Å", "Cl1 and Cl2": "1 Pt at 2.31 to 2.32 Å"}, "lowest_mixture_of_other_formulas": [{"formula": "C", "share_of_atoms": 0.389}, {"formula": "NH4Br", "space_group": "P-43m", "share_of_atoms": 0.167, "formation_energy_eV_per_atom": -0.6, "structure_is_from": "the Materials Project"}, {"formula": "NH4Cl", "space_group": "P-43m", "share_of_atoms": 0.167, "formation_energy_eV_per_atom": -0.706, "structure_is_from": "the Materials Project"}, {"formula": "(H3O)Cl·2H2O", "space_group": "Cc", "share_of_atoms": 0.153, "formation_energy_eV_per_atom": -1.036, "structure_is_from": "the Materials Project"}, {"formula": "(H3O)Cl", "space_group": "R3m", "share_of_atoms": 0.069, "formation_energy_eV_per_atom": -0.969, "structure_is_from": "the Materials Project"}, {"formula": "PtS", "space_group": "P4_2/mmc", "share_of_atoms": 0.056, "formation_energy_eV_per_atom": -0.518, "structure_is_from": "the Materials Project"}], "energy_above_that_mixture_meV_per_atom": 302}, "measured": ["Measured at 130 K: a = 8.430 Å, b = 8.444 Å, c = 13.768 Å, α = 94.29°, β = 107.43° and γ = 107.06° (Nicasio-Collazo et al., RSC Advances, 2019; COD 7232720). The relaxed volume is 3.2% smaller. In the measured cell, the relaxed fractional coordinates put every atom but H within 0.13 Å of its measured place, and every H within 0.28 Å. A measured place of H is often rough, above all where it was found with X-rays, which hardly see H and put it too near the atom that it is bonded to."], "notes_on_the_results": {"notes": ["DFT reaches this structure both by itself and after a learned potential has taken the relaxation's first steps. No distortion of lower symmetry was looked for, except any that an order of spins or orbitals brings, so the crystal may be unstable against one.", "The strongest bonds, judged by their lengths, form separate PtC₁₄O₂N₂H₁₃SBrCl₂ groups, and the shortest contact between those is H–H at 2.12 Å. Between atoms other than H it is C–O at 3.14 Å.", "The formation energy is relative to N₂ molecules, H₂ molecules, fcc Pt, graphite, O₂ molecules, orthorhombic S₈, solid Br₂ and Cl₂ molecules.", "No moments survive from a start with parallel spins.", "The band gap is indirect, from the zone-boundary point k = (0.5, −0.5, 0) to the zone-boundary point k = (0, 0.5, 0). The least direct gap lies at the zone-boundary point k = (0.5, 0, 0). Here k is in the reciprocal axes of the conventional cell.", "Its band edges weren't searched for again with spin–orbit coupling, so its gap with that may be too wide."]}, "run_times": {"relaxation_and_ground_state": ["The learned potential PET-MAD, first guess at the structure, which DFT may not use (72 atoms): 56 s on 4 vCPUs (AMD EPYC).", "r²SCAN+rVV10 single point, 3 runs (72 atoms): from 7 s (12 k-points) to 36 s (18 k-points, spin-polarised) on 16 vCPUs, summing to 59 s.", "r²SCAN+rVV10 relaxation, 4 runs (72 atoms): from 23 s (12 k-points, 12 steps) to 94 s (18 k-points, 16 steps) on 16 vCPUs, summing to 2.9 min.", "r²SCAN+rVV10 single point with band energies, 2 runs (72 atoms, 18 k-points): 36 s (bands at 96 k-points) and 64 s (bands at 59 k-points) on 16 vCPUs.", "r²SCAN+rVV10+SOC single point with band energies (72 atoms, 12 k-points, bands at 11 k-points): 22 s on 16 vCPUs (AMD EPYC).", "Together these used 98 vCPU-minutes."]}}